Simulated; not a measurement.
{"formula": "Hf3TaFe8", "space_group": "R3m", "property": "plasma frequency and Fermi velocity", "method": {"name": "r²SCAN", "program": "The DFT code and BoltzTraP2 26.3.1", "known_error": "In our tests on 28 metals, its plasma frequencies missed the measured ones by 13% in the median and were mostly too high, most of all in the magnets Fe and FeSn, at 1.7 and 2.6 times the measured."}, "notes": ["BoltzTraP2 interpolated the bands from 2480 irreducible k-points. The sums over the Fermi surface are at 300 K, without spin–orbit coupling. The plasma frequency is Drude's, unscreened. All electrons are taken to have one mean free path λ, which isn't calculated. Correlations that make electrons heavier are left out.", "These are the figures of the magnetic order that is given, and can change much with that order.", "The remaining notes are on the crystal's structure and ground state.", "r²SCAN puts the magnetic metals Cr, Fe and Co too low in energy beside many of their compounds, so one that has been made can seem unstable, most of all where that element is among its competing phases.", "The magnetic orders were compared without spin–orbit coupling, which is strong on Ta, and can change which is lowest.", "r²SCAN can give a metal moments that are too large, or that the real one lacks, and can choose the wrong order."], "caution": "The crystal's structure or ground state is in some doubt; see the notes after the results.", "values": {"plasma_frequency_eV": 3.52, "rms_fermi_velocity_1e5_m_per_s": 3.68, "resistivity_times_mean_free_path_1e-16_ohm_m2": 15.3, "lowest_plasma_frequency_eV": 3.42, "highest_plasma_frequency_eV": 3.57, "resistivity_times_mean_free_path_along_best_axis_1e-16_ohm_m2": 14.9, "resistivity_times_mean_free_path_along_worst_axis_1e-16_ohm_m2": 16.2, "spin_polarisation_of_current_percent": 9}, "structure": {"cell": {"a": 4.939, "c": 24.2}, "sites": [["Hf", "3a", 0, 0, 0], ["Hf", "3a", 0, 0, 0.1256], ["Hf", "3a", 0, 0, 0.5016], ["Ta", "3a", 0, 0, 0.6259], ["Fe", "3a", 0, 0, 0.3131], ["Fe", "3a", 0, 0, 0.8133], ["Fe", "9b", 0.1669, 0.8331, 0.3958], ["Fe", "9b", 0.1666, 0.8334, 0.8973]], "relaxed_in": "r²SCAN", "starting_structure": "a calculated one from the Alexandria database"}, "ground_state": {"method": "r²SCAN", "program": "dft", "energy_above_hull_meV_per_atom": 5, "magnetic_order": "ferrimagnetic"}, "notes_on_the_results": {"notes": ["The plasma frequency is 3.57 eV in the ab plane and 3.42 along c, with a root mean square of 3.52.", "The resistivity times λ is 14.9 × 10⁻¹⁶ Ω m² in the ab plane and 16.2 along c, with a harmonic mean of 15.3.", "The mean plasma frequency is 2.60 eV for the majority spin and 2.38 eV for the minority spin, which add in squares. In these sums the two spins have 0.23 and 0.27 states per eV and atom, with root-mean-square velocities of 4.01 and 3.38 × 10⁵ m/s. With one relaxation time, the current's spin polarisation is 9%, in favour of the majority spin.", "The remaining notes are on the crystal's structure and ground state.", "Learned potentials relaxed some other structures of this formula and put them higher, and DFT didn't calculate them, so one may still be lower."]}, "run_times": {"this_property": ["r²SCAN single point with band energies, 18 runs (12 atoms, 500 k-points, spin-polarised): from 37 s (bands at 58 k-points) to 1.7 min (bands at 320 k-points) on 16 vCPUs (AMD EPYC), summing to 21 min.", "BoltzTraP2, band interpolation and Boltzmann transport, 5 runs (12 atoms): from 7 s (15 bands, 58 irreducible k-points) to 55 s (16 bands, 2,480 irreducible k-points) on 4 vCPUs (AMD EPYC), summing to 89 s.", "Together these used 5.7 vCPU-hours."]}}